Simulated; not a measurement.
{"formula": "V2O3F3", "space_group": "P1", "property": "refractive index and optical absorption", "method": {"name": "r²SCAN+U by independent particles, moved to HSE06's gap, without excitons, local fields, phonons or spin–orbit coupling", "program": "dft", "known_error": "We have no test on magnets, and in our tests on 54 other crystals with direct gaps over 1.2 eV, it missed the refractive index measured below the gap by 3% on average."}, "notes": ["In a magnet one shift for all transitions is crude, and those within an ion's own shell, which colour many such crystals, are missing.", "The onsets share the error of HSE06's gap. In our tests on seven magnetic oxides of Ti or V, HSE06's gap was 0.9 to 2.2 eV wider than the measured one.", "The remaining notes are on the crystal's structure and ground state.", "r²SCAN+U can choose the wrong magnetic order, or give one to a crystal that really has none.", "A U can give moments to a compound with one d electron that really has none, as it does the metal SrVO₃, and VO₂, whose ions really pair."], "caution": "The crystal's structure or ground state is in some doubt; see the notes after the results.", "values": {"refractive_index_at_long_wavelengths": 2.08, "electronic_permittivity": 4.31, "refractive_index_at_589_nm": 2.21, "refractive_index_at_589_nm_by_polarisation": {"at 35° from b": 1.9, "at 35° from a": 2.3, "at 43° from c": 2.39}, "birefringence_at_long_wavelengths": 0.408, "birefringence_at_589_nm": 0.492, "abbe_number": 8.5, "onset_of_direct_absorption_at_1_per_μm_eV": 2.83, "onset_above_band_gap_eV": 0.01, "onset_of_direct_absorption_at_10_per_μm_eV": 3.11, "direct_absorption_at_589_nm_per_μm": 0, "efficiency_of_an_ideal_solar_cell_0.5_μm_thick_by_direct_absorption_percent": 6.4}, "structure": {"cell": {"a": 5.115, "b": 5.159, "c": 12.969, "alpha": 90.03, "beta": 90.36, "gamma": 119.58}, "sites": [["V", "1a", 0, 0, 0], ["V", "1a", 0.0187, 0.002, 0.4947], ["V", "1a", 0.3248, 0.6355, 0.8377], ["V", "1a", 0.3983, 0.6667, 0.3248], ["V", "1a", 0.7056, 0.3033, 0.655], ["V", "1a", 0.7373, 0.3437, 0.172], ["O", "1a", 0.0195, 0.4374, 0.2545], ["O", "1a", 0.0618, 0.5898, 0.7571], ["O", "1a", 0.1563, 0.3508, 0.9184], ["O", "1a", 0.3949, 0.1112, 0.5905], ["O", "1a", 0.5962, 0.5869, 0.246], ["O", "1a", 0.7295, 0.9159, 0.4186], ["O", "1a", 0.7409, 0.7885, 0.9186], ["O", "1a", 0.8172, 0.0989, 0.0829], ["O", "1a", 0.9518, 0.2473, 0.5897], ["F", "1a", 0.1527, 0.758, 0.4256], ["F", "1a", 0.3123, 0.9247, 0.9209], ["F", "1a", 0.311, 0.3419, 0.4198], ["F", "1a", 0.4012, 0.2574, 0.0816], ["F", "1a", 0.4422, 0.0114, 0.2521], ["F", "1a", 0.4932, 0.4619, 0.7548], ["F", "1a", 0.6331, 0.03, 0.7586], ["F", "1a", 0.8069, 0.6765, 0.5922], ["F", "1a", 0.985, 0.6836, 0.0815]], "relaxed_in": "r²SCAN+U (U = 1 eV on V)", "starting_structure": "a calculated one from the Materials Project"}, "ground_state": {"method": "r²SCAN+U", "program": "dft", "energy_above_hull_meV_per_atom": 11, "magnetic_order": "antiferromagnetic"}, "notes_on_the_results": {"notes": ["Every transition is moved up by 1.41 eV, which makes the least direct gap 2.83 eV, as in HSE06. That is also its band gap, to within 0.02 eV.", "The transition across r²SCAN+U's least direct gap is weak: its Kane energy 2|p|²/m is 0.05 eV, as a mean over polarisations. That is summed over the 2 transitions within about 0.03 eV of the lowest. The first transition at that point whose mean Kane energy is 1 eV or more lies 2.35 eV higher.", "Some polarisation reaches 1 per μm at 2.83 eV, and at 3.15 eV all of them do, a spread of 0.32 eV. The first polarisation lies at 17° from a and the last at 28° from b, 84° apart.", "Up to 10 eV, the mean ε₂, smoothed by 0.1 eV, has peaks of 3.7 at 3.3 eV and 5.9 at 5.9 eV.", "Sunlight (AM1.5G) offers 2.9 mA/cm² above the band gap of 2.82 eV, of which a film 500 nm thick on a mirror, with no reflection at its front, absorbs 2.8. With only the radiative loss of a perfect absorber with that gap, a film's efficiency would be 6.4%.", "The remaining notes are on the crystal's structure and ground state.", "Another structure of this formula, one built by analogy in space group P-1, is large and not calculated here, and lies about 6 meV per atom below the crystal by learned potentials' estimate. The estimate rests on a structure that a learned potential relaxed, and DFT didn't."]}, "run_times": {"this_property": ["HSE06 single point with band energies (48 atoms, 16 k-points, bands at 5 k-points, spin-polarised): 2.8 min on 32 vCPUs (AMD EPYC).", "r²SCAN+U single point with independent-particle optics, 2 runs (48 atoms, 80 k-points, spin-polarised): 6.2 min (1 k-point for the optics, 120 empty bands) and 75 min (193 empty bands, k·p interpolation between the k-points) on 16 vCPUs (AMD EPYC).", "Together these used 23 vCPU-hours."]}}